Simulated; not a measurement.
{"material": "GaN with Sc on 29.2% of the cation sites, stress-free", "series": ["GaN with n Sc on cation sites, in a cell of 48 formula units, stress-free: the number n changes"], "method": "Plane-wave PAW DFT in our DFT code, with static nuclei, in a neutral periodic cell of 48 formula units, Ga34Sc14N48. Structures were searched with the learned potential PET-MAD, which also proposed the steps, and relaxed on r²SCAN+rVV10's forces at the k-point (¼, ¼, ¼). Values in r²SCAN, PBEsol and LDA are each relaxed again in that functional, on its own lattice, and HSE06's are single points on the r²SCAN+rVV10 structures. Energies, gaps and charges are taken on four k-points that include Γ, after a search for lower electronic states, which also tries spin in the main method, and in the others if the gap is narrow. A gap is between the last filled and the first empty level there, a defect's included. The smooth cutoff is centred at 570 eV, or 510 eV in HSE06. The cell's size and c/a are free, and it keeps its hexagonal shape. The cations are in one fixed quasi-random arrangement. Coordinations are Hoppe's effective ones, with their weighted bond lengths. The dopants' and vacancies' sites aren't searched again in the reversed state, so it can differ in energy. Uniform reversal is a climbing elastic band on which the columns of atoms along c are held in step. The atoms are otherwise free. A barrier is its top over the starting state. That top wasn't tested for a second unstable direction, so a lower way may lie beside it. The polarisation is half the charge that a reversal moves along c, by Berry phases. Those phases, and the images' and the reversed state's energies, are at (¼, ¼, ¼). The steepest slope is the field along c at which the band's own path would run downhill throughout. Nothing is relaxed in a field, so it only estimates the intrinsic coercive field. Real films switch by nuclei and moving walls, at lower fields. The free path holds no atoms, and its barrier depends on the cell's size. It was searched with PET-MAD, on which its way between the saddles rests. The other methods have only the saddle that is highest in the main one.", "known_errors": ["The checks against measurements give mean differences, for r²SCAN+rVV10 unless another method is named. Our marks were set beforehand. A value's is in brackets, and changes between compositions or stresses have to be within 50% of their size, with 80% going the right way.", "The polarisation, against the remanent one of AlScN, AlBN, AlYN, AlGdN, GaScN and ZnMgO films: 7% off on 15 values (mark 10%); the changes are 37% off; 6 of 6 go the right way. This met our marks.", "The steepest slope of a uniform reversal's energy against its polarisation, in stress-free cells, against alloy films' coercive fields: 4.0 times as large on 9 values (mark 50%). This missed our marks. In clamped AlScN it's 6 times. Films switch by nuclei and moving walls.", "That slope's relative changes, against those of coercive fields: the changes are 39% off; 12 of 14 go the right way. This met our marks.", "Barriers have no measured values. Other dopants weren't checked, nor the effects of vacancies.", "VASP's r²SCAN+rVV10 differs by 1% on 6 barriers (of 228 meV per formula unit on average).", "In undoped crystals, on 24 barriers (of 409 meV per formula unit on average), the differences from the RPA are 3% for r²SCAN+rVV10, 4% for r²SCAN, 8% for PBEsol, 4% for LDA and 2% for HSE06.", "The free path is searched twice, the second time harder, and the lower sound one is kept. ", "Our DFT code warns that the Berry phases' mesh is coarse, but 2×2×4 k-points changed 7 polarisations by 0.2% at most.", "Another quasi-random arrangement of the dopants changed 12 uniform barriers by 4% on average, and 19 meV per formula unit at most."], "starting_state": {"r²SCAN+rVV10": {"a_A": 3.282, "c_A": 5.195, "c_over_a": 1.583, "mean_u": 0.3846, "least_and_most_buckling_of_a_column_A": [0.47, 0.66], "volume_per_cation_site_A3": 24.23, "by_element": {"Ga": {"coordination": 4.0, "bond_A": 1.957, "bader_charge_e": 1.65}, "Sc": {"coordination": 4.0, "bond_A": 2.076, "bader_charge_e": 1.89}, "N": {"coordination": 3.9, "bond_A": 1.984, "bader_charge_e": -1.72}}}, "gap_eV": {"r²SCAN+rVV10": 2.92, "HSE06": 3.74}}, "uniform_reversal": {"by the layered hexagonal structure": {"motion": "Each buckled layer flattens, and buckles the other way.", "barrier_meV_per_formula_unit": {"r²SCAN+rVV10": 234.9, "r²SCAN": 246.2, "PBEsol": 215.6, "LDA": 217.1, "HSE06": 243.9}, "polarisation_uC_per_cm2": {"r²SCAN+rVV10": 119.3, "r²SCAN": 119.1, "PBEsol": 119.4, "LDA": 121.5}, "steepest_slope_as_a_field_there_and_back_MV_per_cm": {"r²SCAN+rVV10": [23.0, 22.9], "r²SCAN": [24.1, 23.9], "PBEsol": [21.1, 21.1], "LDA": [21.4, 21.4]}, "reversed_state's_energy_meV_per_formula_unit": {"r²SCAN+rVV10": 1.3, "r²SCAN": 1.2, "PBEsol": 1.0, "LDA": 1.2}, "r²SCAN+rVV10": {"anions'_mean_travel_against_the_cations_A": 1.2, "effective_charge_of_an_anion_over_that_travel_e": -3.01, "images": {"charge_switched_uC_per_cm2": [0.0, 6.7, 16.3, 29.8, 50.2, 80.3, 119.3, 158.4, 188.4, 208.7, 222.3, 231.9, 238.5], "energy_meV_per_formula_unit": [0.0, 10.6, 41.0, 87.8, 147.3, 206.9, 234.7, 207.0, 147.8, 88.7, 42.2, 11.8, 1.3], "largest_force_left_eV_per_A": 0.04}}, "top": {"r²SCAN+rVV10": {"a_A": 3.433, "c_A": 4.552, "c_over_a": 1.326, "mean_u": 0.5001, "least_and_most_buckling_of_a_column_A": [0.0, 0.0], "volume_per_cation_site_A3": 23.23, "by_element": {"Ga": {"coordination": 4.0, "bond_A": 1.993, "bader_charge_e": 1.68}, "Sc": {"coordination": 4.7, "bond_A": 2.122, "bader_charge_e": 1.9}, "N": {"coordination": 4.1, "bond_A": 2.027, "bader_charge_e": -1.74}}}, "gap_eV": {"r²SCAN+rVV10": 2.09, "HSE06": 2.86}}}}, "lowest_free_path_found": {"search": "PET-MAD relaxed 10 paths, towards 1 reversed state. The one that was kept, by its r²SCAN+rVV10 top, began as the route by the layered hexagonal structure, taken by single columns. It has 17 high summits in PET-MAD, of which r²SCAN+rVV10 refined 2.", "barrier_meV_per_formula_unit": {"r²SCAN+rVV10": 88.3, "r²SCAN": 83.6, "PBEsol": 81.6, "LDA": 87.3, "HSE06": 80.7}, "r²SCAN+rVV10": {"barrier_eV_per_cell": 4.24, "barrier_over_the_lowest_uniform_one": 0.38, "columns_at_the_top": {"under a fifth of the way": 13, "on their way": 1, "over four fifths of the way": 10}}, "top": {"r²SCAN+rVV10": {"a_A": 3.298, "c_A": 5.244, "c_over_a": 1.59, "mean_u": 0.4832, "least_and_most_buckling_of_a_column_A": [-0.68, 0.67], "volume_per_cation_site_A3": 24.7, "by_element": {"Ga": {"coordination": 3.9, "bond_A": 1.953, "bader_charge_e": 1.65}, "Sc": {"coordination": 4.0, "bond_A": 2.074, "bader_charge_e": 1.9}, "N": {"coordination": 3.8, "bond_A": 1.981, "bader_charge_e": -1.72}}}, "gap_eV": {"r²SCAN+rVV10": 2.64, "HSE06": 3.44}}}, "changes": {"from": "GaN, stress-free", "the barrier to uniform reversal by the layered hexagonal structure, in meV per formula unit": {"r²SCAN+rVV10": -255.3, "r²SCAN": -249.2, "PBEsol": -252.5, "LDA": -269.9, "HSE06": -245.8, "methods_agree_on_the_sign": "yes"}, "the barrier on the lowest free path found, in meV per formula unit": {"r²SCAN+rVV10": -37.9, "r²SCAN": -36.4, "PBEsol": -36.9, "LDA": -39.3, "HSE06": -35.7, "methods_agree_on_the_sign": "yes"}, "the polarisation that reverses by the layered hexagonal structure, in μC/cm²": {"r²SCAN+rVV10": -14.9, "r²SCAN": -14.4, "PBEsol": -14.3, "LDA": -15.1, "methods_agree_on_the_sign": "yes"}}, "r²SCAN+rVV10_structure_at_the_top_by_the_layered_hexagonal_structure": {"cell_A": [[10.298, 0.0, 0.0], [0.0, 11.891, 0.0], [0.0, 0.0, 9.105]], "fractional_positions": {"Ga": "0.0000 0.0110 0.9694; 0.1616 0.2535 0.9684; 0.9997 0.1656 0.2240; 0.1656 0.4133 0.2235; 0.9939 0.0046 0.4719; 0.1584 0.2506 0.4732; 0.9934 0.1708 0.7180; 0.1571 0.4177 0.7169; 0.0011 0.4953 0.9738; 0.0022 0.6675 0.2205; 0.1614 0.9214 0.2221; 0.9920 0.4976 0.4675; 0.9970 0.6645 0.7197; 0.1608 0.9202 0.7190; 0.3292 0.1694 0.2212; 0.4978 0.4095 0.2246; 0.5057 0.2464 0.4747; 0.3319 0.4969 0.9690; 0.5025 0.7443 0.9703; 0.5024 0.9195 0.2193; 0.5062 0.7507 0.4726; 0.5054 0.9152 0.7229; 0.8368 0.2522 0.9726; 0.6694 0.1617 0.2209; 0.6714 0.9971 0.4716; 0.8300 0.2485 0.4703; 0.6726 0.1647 0.7242; 0.8358 0.4178 0.7215; 0.6661 0.5007 0.9735; 0.8393 0.9188 0.2191; 0.6696 0.4983 0.4705; 0.8324 0.7510 0.4694; 0.6756 0.6691 0.7206; 0.8377 0.9187 0.7219", "Sc": "0.1615 0.7518 0.9696; 0.1580 0.7533 0.4711; 0.3302 0.9983 0.9713; 0.5029 0.2511 0.9762; 0.3357 0.0003 0.4696; 0.3281 0.1713 0.7199; 0.5082 0.4170 0.7202; 0.3366 0.6654 0.2208; 0.3299 0.4914 0.4699; 0.3376 0.6671 0.7198; 0.6723 0.9987 0.9710; 0.8330 0.4129 0.2211; 0.8372 0.7503 0.9697; 0.6668 0.6670 0.2247", "N": "0.0000 0.0037 0.2225; 0.1636 0.2483 0.2243; 0.9947 0.1675 0.4713; 0.1505 0.4125 0.4678; 0.9984 0.0059 0.7189; 0.1512 0.2563 0.7176; 0.9994 0.1733 0.9709; 0.1665 0.4163 0.9728; 0.0077 0.5042 0.2206; 0.1626 0.7562 0.2209; 0.9880 0.6603 0.4707; 0.1550 0.9257 0.4705; 0.9972 0.5012 0.7208; 0.1587 0.7542 0.7199; 0.0004 0.6542 0.9698; 0.1541 0.9244 0.9707; 0.3331 0.0025 0.2218; 0.4998 0.2443 0.2230; 0.3320 0.1768 0.4746; 0.5107 0.4098 0.4760; 0.3337 0.9932 0.7200; 0.5111 0.2435 0.7272; 0.3228 0.1726 0.9668; 0.4999 0.4235 0.9684; 0.3336 0.4878 0.2250; 0.5007 0.7601 0.2228; 0.3394 0.6693 0.4710; 0.5115 0.9131 0.4728; 0.3240 0.4928 0.7144; 0.5145 0.7519 0.7201; 0.3376 0.6613 0.9699; 0.5008 0.9051 0.9696; 0.6694 0.9976 0.2218; 0.8336 0.2403 0.2250; 0.6675 0.1620 0.4695; 0.8306 0.4138 0.4708; 0.6713 0.0000 0.7211; 0.8310 0.2527 0.7181; 0.6793 0.1706 0.9756; 0.8333 0.4161 0.9720; 0.6554 0.4927 0.2221; 0.8426 0.7551 0.2196; 0.6696 0.6648 0.4704; 0.8347 0.9158 0.4712; 0.6802 0.5076 0.7219; 0.8371 0.7536 0.7200; 0.6638 0.6625 0.9746; 0.8472 0.9228 0.9703"}}, "run_times": ["one route's r²SCAN+rVV10 relaxations and elastic bands in our DFT code, with starts and steps from PET-MAD (96 atoms): 752 s on 4 vCPUs (AMD EPYC).", "a search for paths with PET-MAD, and its r²SCAN+rVV10 saddles in our DFT code (96 atoms): 2,479 s on 8 vCPUs (AMD EPYC).", "a search for paths with PET-MAD, and its r²SCAN+rVV10 saddles in our DFT code (96 atoms): 4,597 s on 16 vCPUs (AMD EPYC).", "r²SCAN+rVV10 single points in our DFT code, with a search for lower electronic states and Bader charges (96 atoms): 588 s on 8 vCPUs (AMD EPYC).", "the phases, bands and saddle relaxed again in r²SCAN, in our DFT code, with steps from PET-MAD (96 atoms): 874 s on 4 vCPUs (AMD EPYC).", "r²SCAN single points in our DFT code, with a search for lower electronic states (96 atoms): 287 s on 8 vCPUs (AMD EPYC).", "the phases, bands and saddle relaxed again in PBEsol, in our DFT code, with steps from PET-MAD (96 atoms): 429 s on 4 vCPUs (AMD EPYC).", "PBEsol single points in our DFT code, with a search for lower electronic states (96 atoms): 105 s on 8 vCPUs (AMD EPYC).", "the phases, bands and saddle relaxed again in LDA, in our DFT code, with steps from PET-MAD (96 atoms): 576 s on 4 vCPUs (AMD EPYC).", "LDA single points in our DFT code, with a search for lower electronic states (96 atoms): 98 s on 8 vCPUs (AMD EPYC).", "HSE06 single points in our DFT code, with a search for lower electronic states (96 atoms): 48 s on one H200.", "r²SCAN+rVV10 single points in our DFT code, with a search for lower electronic states and Berry phases (96 atoms): 396 s on 8 vCPUs (AMD EPYC).", "r²SCAN single points in our DFT code, with a search for lower electronic states and Berry phases (96 atoms): 389 s on 8 vCPUs (AMD EPYC).", "PBEsol single points in our DFT code, with a search for lower electronic states and Berry phases (96 atoms): 88 s on 8 vCPUs (AMD EPYC).", "LDA single points in our DFT code, with a search for lower electronic states and Berry phases (96 atoms): 98 s on 8 vCPUs (AMD EPYC)."]}